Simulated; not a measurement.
{"property": "core-level binding energies and their shifts (XPS)", "surface": "amorphous HfO₂ with 6.7 F per nm²", "species": "The face's own top atoms, with nothing added.", "structure_from": "r²SCAN+rVV10 in our DFT code relaxed it.", "series": ["Core levels of amorphous HfO₂, changing how the surface is ended"], "slab": "The slab was cut from a glass that the learned potential PET-MAD-S 1.6 quenched from the melt, and that r²SCAN+rVV10 relaxed to zero stress. Its lower part is held, and carries three split water molecules. That potential placed the water, and annealed the slab, and r²SCAN+rVV10 then chose among several forms. The top's F atoms took the places of the hydroxyls from four split water molecules. Here its cell has 55 O, 28 Hf, 8 F and 6 H in all, on 1.19 nm². This is one patch of 1.2 nm² of one glass, whose sites differ from each other and from other patches'. The clean face is metastable, as a rearranged form of a slab of 97 atoms lies about 0.3 eV lower in r²SCAN+rVV10.", "definition": "A binding energy is the energy that takes one electron out of that atom's core shell, with the other electrons relaxed and the nuclei held, as in the main line of an X-ray photoelectron spectrum (XPS). It counts from the clean face's vacuum level, with the substrate's own lines held where they are on the clean face, as spectra are aligned in practice. A measured spectrum counts from the sample's Fermi level, and so lies several eV lower, so it's the distances between the lines here, the substrate's included, that compare with one. A shift is this line less the other, so that a positive one is a higher binding energy. Its initial-state part is the change in the depth of the shell's Kohn–Sham level without a hole, and its final-state part is the rest, which is negative where the hole is better screened. Satellites, multiplets and vibrations are left out.", "method": "Plane-wave PAW DFT in VASP 6.6.1, in r²SCAN, HSE06 and PBEsol, all on that one structure, with a cutoff of 450 eV, real-space projectors, Gaussian smearing of 0.05 eV, the Γ point, and the Coulomb kernel cut off across the vacuum. The PAW files are O, Hf_sv_GW, F and H. Each energy is the difference of two self-consistent total energies, with and without the hole (ΔSCF). The hole is spherical and has no spin, and the rest of the core is frozen. The runs have no spin. The electron leaves the slab. Our own classical correction turns the thin slab, with a hole in every cell, into a thick solid with one hole. It treats the hole as a charge in a layered dielectric (after Komsa and Pasquarello, Phys. Rev. Lett. 110, 095505, 2013), whose permittivity is the slab's own answer to a field in r²SCAN. With a hole the bands' fillings are held, with few or no empty bands, so VASP's warnings of too few bands and of their order are expected. The energy is minimised until a step gains under 3 meV, or for at most 16 steps (twice, if those still gain over 30), in PBEsol from the ground state's orbitals, and then in each other functional from the last one's. That aims at the state which grows out of the ground state, though where the hole pulls an empty level down, electrons can drift into it. Charges are Bader's, from critic2, and count the hole's own. They're only a rough guide to a shift, since a hole makes its atom's basin swell, and the border between two atoms of one element moves easily. A bond here is a distance within about 0.4 Å of the sum of two covalent radii.", "scale": "The calculation gives only differences, so each functional is made to match one measured line of each element, which no shift depends on: F 1s at 694.31 eV in HF gas (as given by Beach, 1985); Hf 4f7/2 at 14.2 eV from the Fermi level in hafnium (as given by the X-Ray Data Booklet), with HSE06 made to match r²SCAN on HfCl4 gas instead; O 1s at 539.9 eV in H2O gas (as given by Ozaki et al., 2016). ", "known_errors": "Our lab check was on OH, water and small molecules on oxides, half of them on TiO₂. r²SCAN missed 14 measured shifts between two lines of one element in one sample by 0.30 eV on average, or 11% of their mean size (HSE06 by 0.31 eV and PBEsol by 0.29 eV), and by 1.1 at most, and had the right sign in 14 of the 14 of 0.2 eV or more. It missed 4 distances between lines of unlike elements by 0.34 eV on average, or 0.16% (HSE06 by 0.26 eV and PBEsol by 0.53 eV), and by 0.5 at most. That met our own marks. It had no case like this one, with such a species on this sort of substrate, so these values' errors may be larger. A transition metal's own line in a compound is less sure: r²SCAN missed 6 measured shifts of Ti, Cr, Fe and Co between gases by 0.45 eV on average, or 18% (HSE06 by 0.30 eV). The scale of Hf is set in a metallic crystal, and carries over to other materials less well. On such scales r²SCAN's binding energies of gases were off from measurements by -0.1 to +0.1 eV for Sn, -1.2 to -0.3 eV for Ti, -1.1 to -0.3 eV for Cr, +0.3 to +0.4 eV for Fe and +0.2 to +0.9 eV for Co (at most 0.3%), and no other element was tested. A distance between such a line and another element's has that error too, and shifts between like compounds should be surer. On the molecules by which we chose the PAW files, r²SCAN's shifts differed on average from those of all-electron PySCF, whose whole core relaxes, by 0.03 eV for F (3%; 8 molecules; 0.01 eV in the final-state part alone), 0.04 eV for Hf (2%; 3 molecules; 0.25 eV in the final-state part alone) and 0.03 eV for O (2%; 8 molecules; 0.05 eV in the final-state part alone). In tests on a few insulators and semiconductors, a line moved by 0.03 eV on average and 0.16 at most with the holes twice as far apart, at the same coverage (21 holes, in PBEsol); by 0.03 eV on average and 0.10 at most with a thicker slab (9 holes, in PBEsol); by 0.01 eV on average and 0.08 at most with a finer k-mesh (15 holes, in PBEsol); by 0.03 eV on average and 0.13 at most with a cutoff of 600 eV and exact projectors (9 holes, in r²SCAN). Between our thin slabs of one compound, the distance of the substrate's own lines from each other varies by up to about 0.4 eV (0.7 in SrTiO₃). A line also depends on its structure: bonds 0.02 Å shorter moved one molecule's Hf 4f by 0.22 eV.", "substrate": {"about": "Its own lines are of a hole on one atom near the clean slab's middle, which is only 7 Å under its outermost atoms, moved by their initial-state shifts to the mean of that element's atoms there.", "binding_energy_eV": {"Hf 4f7/2": {"r²SCAN": 21.88, "HSE06": 21.89, "PBEsol": 21.55}, "O 1s": {"r²SCAN": 535.63, "HSE06": 535.63, "PBEsol": 535.78}}, "standard_deviation_of_those_atoms'_levels_in_r²SCAN_eV": {"Hf": 0.26, "O": 0.31}, "electronic_permittivity_in_the_slab's_middle_in_r²SCAN": 4.3}, "lines": [{"line": "F 1s", "atom": "F1", "which_is": "F bonded to 2 Hf", "atoms_like_it_with_itself": 7, "bond_lengths_ang": {"Hf": [2.09, 2.16]}, "height_over_the_clean_face's_outermost_heavy_atom_ang": -1.6, "binding_energy_eV": {"r²SCAN": 691.22, "HSE06": 691.2, "PBEsol": 691.17}, "in_r²SCAN": {"bader_charge_without_and_with_the_hole_e": [-0.74, 0.0], "range_of_the_like_atoms'_initial-state_shifts_from_this_one_eV": [-0.62, 0.43], "correction_for_the_hole's_images_already_included_eV": 2.55}}, {"line": "Hf 4f7/2", "atom": "Hf2", "which_is": "Hf bonded to 5 O and F", "atoms_like_it_with_itself": 2, "bond_lengths_ang": {"O": [2.01, 2.05, 2.11, 2.16, 2.2], "F": [2.09]}, "height_over_the_clean_face's_outermost_heavy_atom_ang": -3.2, "binding_energy_eV": {"r²SCAN": 22.53, "HSE06": 22.56, "PBEsol": 22.16}, "shifts": [{"from": "the substrate's own line", "eV": {"r²SCAN": 0.64, "HSE06": 0.67, "PBEsol": 0.6}, "initial-state_part_in_r²SCAN_eV": 0.48, "final-state_part_in_r²SCAN_eV": 0.16}], "in_r²SCAN": {"bader_charge_without_and_with_the_hole_e": [2.65, 2.8], "range_of_the_like_atoms'_initial-state_shifts_from_this_one_eV": [0.0, 0.06], "correction_for_the_hole's_images_already_included_eV": 2.31}}, {"line": "O 1s", "atom": "O3", "which_is": "O bonded to 3 Hf", "atoms_like_it_with_itself": 12, "bond_lengths_ang": {"Hf": [2.05, 2.17, 2.25]}, "height_over_the_clean_face's_outermost_heavy_atom_ang": -2.7, "binding_energy_eV": {"r²SCAN": 535.73, "HSE06": 535.74, "PBEsol": 535.88}, "shifts": [{"from": "the substrate's own line", "eV": {"r²SCAN": 0.1, "HSE06": 0.12, "PBEsol": 0.1}, "initial-state_part_in_r²SCAN_eV": 0.05, "final-state_part_in_r²SCAN_eV": 0.05}], "in_r²SCAN": {"bader_charge_without_and_with_the_hole_e": [-1.3, -0.78], "range_of_the_like_atoms'_initial-state_shifts_from_this_one_eV": [-0.29, 0.37], "correction_for_the_hole's_images_already_included_eV": 2.34}}, {"line": "F 1s", "atom": "F4", "which_is": "F bonded to Hf", "atoms_like_it_with_itself": 1, "bond_lengths_ang": {"Hf": [1.89]}, "height_over_the_clean_face's_outermost_heavy_atom_ang": 0.0, "binding_energy_eV": {"r²SCAN": 690.53, "HSE06": 690.52, "PBEsol": 690.52}, "in_r²SCAN": {"bader_charge_without_and_with_the_hole_e": [-0.67, 0.06], "correction_for_the_hole's_images_already_included_eV": 2.81}}, {"line": "Hf 4f7/2", "atom": "Hf5", "which_is": "Hf bonded to 6 O and F", "atoms_like_it_with_itself": 2, "bond_lengths_ang": {"O": [2.05, 2.1, 2.15, 2.15, 2.16, 2.34], "F": [2.09]}, "height_over_the_clean_face's_outermost_heavy_atom_ang": -3.5, "binding_energy_eV": {"r²SCAN": 22.35, "HSE06": 22.35, "PBEsol": 21.98}, "shifts": [{"from": "the substrate's own line", "eV": {"r²SCAN": 0.46, "HSE06": 0.46, "PBEsol": 0.43}, "initial-state_part_in_r²SCAN_eV": 0.36, "final-state_part_in_r²SCAN_eV": 0.1}], "in_r²SCAN": {"bader_charge_without_and_with_the_hole_e": [2.66, 2.8], "range_of_the_like_atoms'_initial-state_shifts_from_this_one_eV": [0.0, 0.32], "correction_for_the_hole's_images_already_included_eV": 2.29}}, {"line": "Hf 4f7/2", "atom": "Hf6", "which_is": "Hf bonded to 5 F and O", "atoms_like_it_with_itself": 1, "bond_lengths_ang": {"F": [1.89, 2.06, 2.09, 2.15, 2.16], "O": [1.96]}, "height_over_the_clean_face's_outermost_heavy_atom_ang": -1.8, "binding_energy_eV": {"r²SCAN": 23.44, "HSE06": 23.53, "PBEsol": 23.01}, "shifts": [{"from": "the substrate's own line", "eV": {"r²SCAN": 1.56, "HSE06": 1.65, "PBEsol": 1.46}, "initial-state_part_in_r²SCAN_eV": 0.88, "final-state_part_in_r²SCAN_eV": 0.68}], "in_r²SCAN": {"bader_charge_without_and_with_the_hole_e": [2.73, 2.93], "correction_for_the_hole's_images_already_included_eV": 2.53}}, {"line": "Hf 4f7/2", "atom": "Hf7", "which_is": "Hf bonded to 3 O and 4 F", "atoms_like_it_with_itself": 1, "bond_lengths_ang": {"O": [1.96, 2.03, 2.03], "F": [2.16, 2.18, 2.25, 2.44]}, "height_over_the_clean_face's_outermost_heavy_atom_ang": -2.7, "binding_energy_eV": {"r²SCAN": 22.87, "HSE06": 22.92, "PBEsol": 22.48}, "shifts": [{"from": "the substrate's own line", "eV": {"r²SCAN": 0.98, "HSE06": 1.03, "PBEsol": 0.93}, "initial-state_part_in_r²SCAN_eV": 0.74, "final-state_part_in_r²SCAN_eV": 0.24}], "in_r²SCAN": {"bader_charge_without_and_with_the_hole_e": [2.71, 2.88], "correction_for_the_hole's_images_already_included_eV": 2.32}}, {"line": "Hf 4f7/2", "atom": "Hf8", "which_is": "Hf bonded to 4 O and 2 F", "atoms_like_it_with_itself": 1, "bond_lengths_ang": {"O": [1.97, 2.04, 2.09, 2.12], "F": [2.09, 2.14]}, "height_over_the_clean_face's_outermost_heavy_atom_ang": -3.4, "binding_energy_eV": {"r²SCAN": 22.77, "HSE06": 22.81, "PBEsol": 22.39}, "shifts": [{"from": "the substrate's own line", "eV": {"r²SCAN": 0.88, "HSE06": 0.92, "PBEsol": 0.83}, "initial-state_part_in_r²SCAN_eV": 0.68, "final-state_part_in_r²SCAN_eV": 0.2}], "in_r²SCAN": {"bader_charge_without_and_with_the_hole_e": [2.65, 2.81], "correction_for_the_hole's_images_already_included_eV": 2.29}}], "agreement_of_the_functionals": {"shifts_whose_sign_they_agree_on": 5, "shifts_whose_sign_they_disagree_on": 0, "other_shifts_within_0.1_eV_of_zero_in_one_or_more": 1, "their_mean_span": "0.08 eV, or 11% of the shifts' mean size"}, "structure": {"about": "In Å, with z along the outward normal. The atoms with lines are numbered, and the slab's nearest atoms follow.", "cell_ang": [[11.045, 0.0, 0.0], [-0.301, 10.819, 0.0], [0.0, 0.0, 23.0]], "atoms": ["F1 0.00 0.00 0.00", "Hf2 -1.27 -0.20 -1.64", "O3 -2.23 1.56 -1.18", "F4 1.04 -1.78 1.56", "Hf5 -1.26 -3.75 -1.92", "Hf6 1.46 -1.56 -0.27", "Hf7 1.45 -5.45 -1.13", "Hf8 4.31 -0.45 -1.80", "O 0.61 -4.33 -2.51", "O 0.14 -1.89 -1.67", "O 3.68 -0.21 -3.66", "O -0.21 1.04 -2.81", "O 1.26 -6.94 -2.49", "O 3.22 -5.14 -2.07", "O 6.30 -0.23 -1.43", "F 2.05 -3.54 -0.27", "O 5.13 -2.32 -2.29", "F 3.60 -1.50 -0.13", "F -0.30 -4.41 -0.18", "F 2.30 0.06 -1.28", "O -1.13 -2.96 -3.86", "O -2.78 -0.20 -3.11", "O 4.67 1.61 -2.12", "O -3.23 -3.91 -2.79", "O -2.33 -2.03 -1.20", "O -1.65 -5.88 -2.01", "F 0.17 -7.03 -0.40", "Hf -4.10 1.56 -2.27", "Hf -0.96 3.06 -2.29", "F 3.25 -6.88 -0.32", "O -2.77 2.84 -3.31", "O -4.72 3.46 -1.69"]}, "run_times": ["the ground state of a slab in VASP, in PBEsol and then r²SCAN and then HSE06, with its answer to a field (97 atoms): 1,685 s on 16 vCPUs (AMD EPYC).", "a core hole of a slab in VASP, in PBEsol and then r²SCAN and then HSE06, 10 runs (97 atoms): 1,104 to 2,770 s each on 16 vCPUs (AMD EPYC, Intel Xeon)."]}